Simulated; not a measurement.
{"formula": "HfZr2C2", "space_group": "C2/c", "property": "Bader charges", "method": {"name": "r²SCAN, with Bader's analysis of the density", "program": "our DFT code", "known_error": "In our tests on over 100 crystals, our DFT code's and VASP's mean charges of an element differed by 0.01 e in the median, and by about 0.3 e at most, in perchlorates, where our DFT code's match a calculation with all the electrons."}, "notes": ["Sites are numbered by element in the order of the structure's list, and are given only where an element's atoms differ by 0.05 e or more.", "A Bader charge is not an oxidation state: in a salt it's usually smaller, and in an alloy it also counts how the atoms share the space.", "Our own script averages the atoms' charges, and gives any maximum of the density on a bond between two like atoms of a non-metal or metalloid to those atoms.", "Electrons between the atoms, as in an electride, count as an atom's unless the density has a maximum there.", "The values leave out spin–orbit coupling."], "structure": {"cell": {"a": 5.723, "b": 9.979, "c": 5.721, "beta": 108.71}, "sites": [["Hf", "4e", 0, 0.0691, 0.25], ["Zr", "4e", 0, 0.4277, 0.25], ["Zr", "4e", 0, 0.749, 0.25], ["C", "8f", 0.2466, 0.0816, 0.0006]], "relaxed_in": "r²SCAN", "starting_structure": "a calculated one from the Alexandria database"}, "values": {"mean_charges_e": {"Hf": 1.42, "Zr": 1.52, "C": -2.23}, "charges_of_unlike_sites_e": {"Zr1": 1.57, "Zr2": 1.47}, "mean_basin_volumes_Å3": {"Hf": 16.3, "Zr": 15.5, "C": 15.0}}, "ground_state": {"method": "r²SCAN", "program": "our DFT code", "energy_above_hull_meV_per_atom": 54, "magnetic_order": "none"}, "run_times": {"this_property": ["Our DFT code, r²SCAN single point with Bader charges (10 atoms, 576 k-points): 15 s on 16 vCPUs (AMD EPYC)."]}}